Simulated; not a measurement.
{"material": "NiBi₂ on AlN(10-10)", "family": "contacts to nitride semiconductors", "design": {"semiconductor": "AlN", "face": "(10-10)", "contact": "NiBi2"}, "name": "NiBi₂ on AlN(10-10)", "semiconductor": "AlN", "semiconductor_face": "(10-10)", "contact": "NiBi2", "contact_structure": "relaxed from COD 4003075", "contact_space_group": "C2/m", "spin": "none, so any magnetic order is left out", "terminating_element": null, "segregated_element": null, "method": "Periodic cells of alternating semiconductor and contact, each with two interfaces and its own orientation of the contact, which takes the strain. The learned potential PET-MAD chose each cell's endings and arrangement. Our DFT code then relaxed all but the semiconductor's middle in r²SCAN (PAW, 480 eV). A barrier joins r²SCAN's Fermi level to the bulk's HSE06 band edges through the electrostatic potential in that middle, with spin–orbit coupling in the valence edge. It and the interface energy are means of the cell's two interfaces. The interface energy is against the bulk semiconductor and the strained contact, whose strain energy is the learned potential's, at the chemical potentials given, which are in the middle of any range that is left free, and against the pure element for any added atoms. That with no reservoir has each cell at the potentials that favour it least, of those that the two crystals allow. A relaxation has settled once its forces are under 0.12 eV/Å and the next step promises under 0.03 eV, or once they are under 0.35 eV/Å and two steps have gained under 0.03 eV.", "check_against_measurements": {"summary": "This method failed its comparison with measurements on such contacts. Against published electron barriers of 13 contacts on GaN and AlN, it was 1.16 eV off (root mean square), though studies of n-type and p-type layers differ by more than that among themselves. Within one study, the difference between two contacts was 1.00 eV off, which is worse than the 0.42 eV of predicting none. AlGaN₂, BN, most compounds and interface energies are unchecked. That comparison came before the search was made to favour stoichiometric faces, and a rerun of most of its cases was still worse than predicting none. The calculated gaps of GaN and AlN are 3.15 and 5.61 eV, against a measured 3.43 (Liu et al., MRS Proceedings) and 6.02 (Physical Review B 82, 075208, 2010). So these values are this method's, and aren't known to be a real contact's.", "properties": {}}, "notes": ["with one cell, the barrier is that of the arrangement found, and another search could give a different one", "every interface is clean and at 0 K; the search lets the outer 3 to 4 Å of each crystal mix, which for a reactive metal can take up most or all of the contact, as that may be only 11 Å thick", "the search is short and can miss the lowest arrangement, and the barriers have no image lowering or band bending", "the k-mesh is shifted to leave out the zone's centre, so states at a band's very edge aren't sampled; a negative barrier means that the Fermi level lies in the band, and its size is rough", "VASP supplied the band edges' small steps from the k-mesh to the true extrema, and the spin–orbit shift", "in choosing the cells, any more or less N than a stoichiometric face has was priced at whichever end of the semiconductor's range of chemical potentials favours it least"], "electron_barrier_eV": 2.97, "hole_barrier_eV": 2.63, "hse06_band_gap_eV": 5.61, "interface_energy_J_per_m2": 2.2, "interface_energy_with_no_reservoir_J_per_m2": 2.2, "values_are": "means over the cells", "cells_without_a_result": 0, "barrier_standard_error_eV": 0.27, "barrier_standard_error_is": "from the 0.27 eV by which such a contact's cells usually scatter", "chemical_potentials_against_the_elements_eV": {"Al": -1.63, "N": -1.63, "Ni": 0.02, "Bi": 0.02}, "cells": [{"contact_face": "(20-1)", "contact_strains_percent": [0.7, -2.9], "area_angstrom2": 61.8, "formula": "Al72Bi29N72Ni15", "electron_barrier_eV": 2.97, "hole_barrier_eV": 2.63, "interface_energy_J_per_m2": 2.2, "rough_electron_barriers_at_the_semiconductors_upper_and_lower_faces_from_the_field_in_its_middle_eV": [2.79, 3.16], "k_mesh": [4, 4, 1], "largest_force_eV_per_angstrom": 0.119, "relaxation_settled": true, "thickest_mixed_layer_angstrom": 0.0, "contact_atoms": 44, "contact_atoms_over_3.6_angstrom_from_the_semiconductors": 30, "structure_from_the_learned_potential": {"lattice_angstrom": [[6.212, 4.974, 0.0], [-6.212, 4.974, 0.0], [4.04, -1.447, 42.534]], "species": ["Bi", "Bi", "Bi", "Bi", "Ni", "Ni", "Bi", "Ni", "Bi", "Bi", "Bi", "Ni", "Al", "N", "Al", "N", "N", "N", "Al", "Al", "N", "Al", "Al", "N", "N", "Al", "N", "Al", "N", "Al", "N", "Al", "N", "Al", "Al", "N", "N", "N", "N", "N", "Al", "Al", "Al", "Al", "Al", "N", "Al", "N", "Al", "N", "Al", "N", "Al", "N", "Al", "N", "Al", "N", "Al", "N", "Al", "N", "Al", "N", "Al", "N", "Al", "N", "Al", "N", "Al", "N", "Al", "N", "Al", "N", "Al", "N", "Al", "N", "Al", "N", "Al", "N", "Al", "N", "Al", "N", "Al", "N", "Al", "N", "Al", "N", "Al", "N", "Al", "N", "Al", "N", "Al", "N", "Al", "N", "Al", "N", "Al", "N", "Al", "N", "Al", "N", "Al", "N", "Al", "N", "Al", "N", "Al", "N", "Al", "N", "Al", "N", "Al", "Al", "Al", "Al", "N", "N", "N", "N", "Al", "N", "Al", "Al", "N", "N", "N", "Al", "N", "Al", "Al", "N", "Al", "Al", "N", "N", "Al", "N", "N", "N", "Al", "Al", "N", "Al", "Ni", "Bi", "Bi", "Bi", "Ni", "Bi", "Bi", "Ni", "Bi", "Bi", "Bi", "Bi", "Ni", "Ni", "Bi", "Bi", "Bi", "Bi", "Ni", "Ni", "Bi", "Bi", "Bi", "Bi", "Ni", "Ni", "Bi", "Bi", "Bi", "Bi", "Ni", "Ni"], "cartesian_positions_angstrom": [[-0.072, 4.79, -16.361], [-0.182, 1.291, -16.407], [-3.324, 3.766, -16.279], [-2.914, 7.23, -16.187], [1.246, 3.026, -14.753], [-2.032, 5.437, -14.385], [2.854, 5.128, -14.078], [0.33, 5.147, -13.718], [-4.554, 5.59, -13.636], [-0.327, 7.543, -13.465], [-0.996, 2.999, -13.308], [-2.947, 7.603, -13.108], [0.023, 4.988, -11.214], [3.11, 3.075, -11.208], [3.094, 4.923, -11.171], [-0.002, 8.071, -11.168], [-3.087, 3.128, -11.144], [-0.056, 3.117, -11.137], [-3.085, 4.936, -11.107], [0.028, 9.901, -11.042], [4.655, 5.577, -10.355], [1.596, 7.473, -10.356], [1.538, 2.511, -10.362], [1.568, 5.581, -10.333], [-1.531, 5.589, -10.326], [-1.565, 7.464, -10.321], [-4.648, 5.596, -10.288], [-1.594, 2.514, -10.276], [1.55, 3.089, -8.547], [1.549, 4.984, -8.513], [1.546, 8.055, -8.53], [-1.544, 4.975, -8.504], [-1.557, 8.063, -8.53], [4.652, 4.979, -8.497], [-4.65, 4.972, -8.476], [-1.554, 3.08, -8.487], [3.102, 5.574, -7.631], [-0.003, 0.599, -7.628], [0.001, 5.574, -7.628], [-3.098, 5.576, -7.623], [-3.112, 7.477, -7.628], [-0.002, 7.472, -7.625], [0.007, 2.502, -7.618], [3.097, 7.475, -7.612], [0.001, 4.986, -5.823], [0.004, 3.088, -5.831], [-3.103, 4.987, -5.818], [-3.109, 3.089, -5.828], [3.105, 4.985, -5.822], [3.105, 3.087, -5.838], [-0.001, 0.011, -5.819], [-0.001, 8.06, -5.836], [-1.553, 2.501, -4.931], [4.659, 5.576, -4.931], [1.553, 7.475, -4.931], [1.553, 5.576, -4.931], [1.553, 2.501, -4.931], [-4.659, 5.576, -4.931], [-1.553, 7.475, -4.931], [-1.553, 5.576, -4.931], [1.553, 4.988, -3.138], [1.553, 3.089, -3.138], [-1.553, 4.988, -3.138], [-1.553, 3.089, -3.138], [4.659, 4.988, -3.138], [-1.553, 8.062, -3.138], [-4.659, 4.988, -3.138], [1.553, 8.062, -3.138], [0.0, 2.501, -2.242], [0.0, 0.602, -2.242], [-3.106, 2.501, -2.242], [3.106, 5.576, -2.242], [3.106, 2.501, -2.242], [-3.106, 5.576, -2.242], [0.0, 7.475, -2.242], [0.0, 5.576, -2.242], [3.106, 4.988, -0.448], [3.106, 3.089, -0.448], [0.0, 4.988, -0.448], [0.0, 3.089, -0.448], [0.0, 0.014, -0.448], [0.0, 8.062, -0.448], [-3.106, 4.988, -0.448], [-3.106, 3.089, -0.448], [1.553, 2.501, 0.448], [-4.659, 5.576, 0.448], [-1.553, 2.501, 0.448], [4.659, 5.576, 0.448], [-1.553, 7.475, 0.448], [-1.553, 5.576, 0.448], [1.553, 7.475, 0.448], [1.553, 5.576, 0.448], [4.659, 4.988, 2.242], [-1.553, 8.062, 2.242], [1.553, 4.988, 2.242], [1.553, 3.089, 2.242], [-4.659, 4.988, 2.242], [1.553, 8.062, 2.242], [-1.553, 4.988, 2.242], [-1.553, 3.089, 2.242], [3.106, 2.501, 3.138], [-3.106, 5.576, 3.138], [0.0, 2.501, 3.138], [0.0, 0.602, 3.138], [0.0, 7.475, 3.138], [0.0, 5.576, 3.138], [-3.106, 2.501, 3.138], [3.106, 5.576, 3.138], [0.0, 0.014, 4.931], [0.0, 8.062, 4.931], [3.106, 4.988, 4.931], [3.106, 3.089, 4.931], [-3.106, 4.988, 4.931], [-3.106, 3.089, 4.931], [0.0, 4.988, 4.931], [0.0, 3.089, 4.931], [-1.55, 7.473, 5.818], [-1.555, 5.574, 5.836], [1.552, 2.499, 5.814], [-4.659, 5.573, 5.84], [1.551, 7.475, 5.823], [1.551, 5.579, 5.833], [-1.552, 2.5, 5.819], [4.662, 5.576, 5.834], [4.667, 4.988, 7.614], [1.551, 4.993, 7.614], [-1.552, 4.986, 7.618], [-4.658, 4.984, 7.624], [1.552, 3.089, 7.616], [-1.546, 8.061, 7.626], [-1.549, 3.087, 7.634], [1.546, 8.062, 7.643], [-3.107, 7.454, 8.473], [3.114, 5.591, 8.499], [0.013, 2.486, 8.495], [3.104, 7.478, 8.497], [-0.008, 5.578, 8.524], [-3.105, 5.557, 8.536], [0.006, 0.591, 8.542], [-0.007, 7.471, 8.523], [3.111, 3.102, 10.246], [3.113, 4.974, 10.27], [-0.01, 4.975, 10.312], [0.0, 3.088, 10.317], [-3.102, 5.011, 10.346], [0.013, 9.969, 10.347], [-3.112, 3.11, 10.37], [0.0, 8.077, 10.39], [-1.54, 2.429, 11.061], [1.559, 5.538, 11.098], [4.647, 5.584, 11.167], [-1.537, 5.62, 11.175], [-1.616, 7.482, 11.162], [1.553, 7.374, 11.161], [-4.654, 5.654, 11.185], [1.596, 2.582, 11.234], [1.718, 4.72, 12.823], [-4.522, 5.281, 13.444], [4.354, 4.855, 13.483], [-1.376, 5.797, 13.535], [2.998, 2.69, 13.568], [1.669, 7.0, 14.076], [0.28, 2.967, 14.175], [2.134, 4.543, 15.236], [3.337, 2.715, 16.597], [3.574, 6.181, 16.915], [0.345, 8.502, 16.926], [0.317, 5.077, 17.088], [1.578, 6.857, 18.626], [4.62, 4.326, 18.575], [-2.96, 4.014, 18.642], [0.168, 1.447, 18.609], [-0.915, 6.988, 19.793], [2.204, 4.416, 19.668], [0.785, 9.066, 19.782], [3.902, 6.571, 19.781], [-3.998, 5.924, 21.54], [-0.908, 3.446, 21.519], [2.041, 7.428, 21.496], [5.151, 4.984, 21.522], [-2.747, 4.314, 23.251], [0.341, 1.832, 23.235], [-1.052, 6.401, 23.346], [2.008, 3.944, 23.315], [-5.211, 4.459, 24.405], [-2.087, 1.964, 24.444], [-3.541, 6.574, 24.469], [-0.365, 4.074, 24.524]]}, "structure_relaxed_in_r2scan": {"lattice_angstrom": [[6.212, 4.974, 0.0], [-6.212, 4.974, 0.0], [4.162, -1.228, 42.465]], "species": ["Bi", "Bi", "Bi", "Bi", "Ni", "Ni", "Bi", "Ni", "Bi", "Bi", "Bi", "Ni", "Al", "N", "Al", "N", "N", "N", "Al", "Al", "N", "Al", "Al", "N", "N", "Al", "N", "Al", "N", "Al", "N", "Al", "N", "Al", "Al", "N", "N", "N", "N", "N", "Al", "Al", "Al", "Al", "Al", "N", "Al", "N", "Al", "N", "Al", "N", "Al", "N", "Al", "N", "Al", "N", "Al", "N", "Al", "N", "Al", "N", "Al", "N", "Al", "N", "Al", "N", "Al", "N", "Al", "N", "Al", "N", "Al", "N", "Al", "N", "Al", "N", "Al", "N", "Al", "N", "Al", "N", "Al", "N", "Al", "N", "Al", "N", "Al", "N", "Al", "N", "Al", "N", "Al", "N", "Al", "N", "Al", "N", "Al", "N", "Al", "N", "Al", "N", "Al", "N", "Al", "N", "Al", "N", "Al", "N", "Al", "N", "Al", "N", "Al", "Al", "Al", "Al", "N", "N", "N", "N", "Al", "N", "Al", "Al", "N", "N", "N", "Al", "N", "Al", "Al", "N", "Al", "Al", "N", "N", "Al", "N", "N", "N", "Al", "Al", "N", "Al", "Ni", "Bi", "Bi", "Bi", "Ni", "Bi", "Bi", "Ni", "Bi", "Bi", "Bi", "Bi", "Ni", "Ni", "Bi", "Bi", "Bi", "Bi", "Ni", "Ni", "Bi", "Bi", "Bi", "Bi", "Ni", "Ni", "Bi", "Bi", "Bi", "Bi", "Ni", "Ni"], "cartesian_positions_angstrom": [[-0.113, 4.733, -16.28], [-0.046, 1.28, -16.442], [-3.317, 3.818, -16.344], [-2.679, 7.41, -15.83], [1.269, 3.044, -14.72], [-1.959, 5.344, -14.27], [2.931, 5.274, -14.172], [0.436, 5.156, -13.649], [-4.485, 5.632, -13.603], [-0.259, 7.556, -13.446], [-0.96, 2.99, -13.339], [-2.875, 7.79, -13.13], [0.013, 4.988, -11.216], [3.104, 3.102, -11.17], [3.086, 4.941, -11.216], [-0.004, 8.095, -11.16], [-3.094, 3.131, -11.108], [-0.055, 3.124, -11.123], [-3.089, 4.933, -11.12], [0.039, 9.932, -11.081], [4.656, 5.582, -10.36], [1.587, 7.479, -10.354], [1.542, 2.52, -10.36], [1.562, 5.587, -10.33], [-1.536, 5.604, -10.325], [-1.572, 7.483, -10.33], [-4.645, 5.604, -10.27], [-1.595, 2.516, -10.282], [1.548, 3.093, -8.528], [1.55, 4.986, -8.529], [1.54, 8.057, -8.511], [-1.546, 4.98, -8.521], [-1.557, 8.067, -8.517], [4.651, 4.983, -8.523], [-4.652, 4.975, -8.487], [-1.553, 3.085, -8.476], [3.103, 5.576, -7.63], [-0.006, 0.601, -7.624], [0.0, 5.576, -7.625], [-3.098, 5.577, -7.618], [-3.112, 7.479, -7.634], [-0.006, 7.474, -7.627], [0.005, 2.504, -7.622], [3.095, 7.477, -7.619], [0.001, 4.987, -5.833], [0.003, 3.088, -5.821], [-3.103, 4.987, -5.828], [-3.109, 3.089, -5.819], [3.105, 4.987, -5.834], [3.105, 3.089, -5.828], [-0.003, 0.012, -5.83], [-0.002, 8.061, -5.824], [-1.553, 2.501, -4.931], [4.659, 5.576, -4.931], [1.553, 7.475, -4.931], [1.553, 5.576, -4.931], [1.553, 2.501, -4.931], [-4.659, 5.576, -4.931], [-1.553, 7.475, -4.931], [-1.553, 5.576, -4.931], [1.553, 4.988, -3.138], [1.553, 3.089, -3.138], [-1.553, 4.988, -3.138], [-1.553, 3.089, -3.138], [4.659, 4.988, -3.138], [-1.553, 8.062, -3.138], [-4.659, 4.988, -3.138], [1.553, 8.062, -3.138], [0.0, 2.501, -2.242], [0.0, 0.602, -2.242], [-3.106, 2.501, -2.242], [3.106, 5.576, -2.242], [3.106, 2.501, -2.242], [-3.106, 5.576, -2.242], [0.0, 7.475, -2.242], [0.0, 5.576, -2.242], [3.106, 4.988, -0.448], [3.106, 3.089, -0.448], [0.0, 4.988, -0.448], [0.0, 3.089, -0.448], [0.0, 0.014, -0.448], [0.0, 8.062, -0.448], [-3.106, 4.988, -0.448], [-3.106, 3.089, -0.448], [1.553, 2.501, 0.448], [-4.659, 5.576, 0.448], [-1.553, 2.501, 0.448], [4.659, 5.576, 0.448], [-1.553, 7.475, 0.448], [-1.553, 5.576, 0.448], [1.553, 7.475, 0.448], [1.553, 5.576, 0.448], [4.659, 4.988, 2.242], [-1.553, 8.062, 2.242], [1.553, 4.988, 2.242], [1.553, 3.089, 2.242], [-4.659, 4.988, 2.242], [1.553, 8.062, 2.242], [-1.553, 4.988, 2.242], [-1.553, 3.089, 2.242], [3.106, 2.501, 3.138], [-3.106, 5.576, 3.138], [0.0, 2.501, 3.138], [0.0, 0.602, 3.138], [0.0, 7.475, 3.138], [0.0, 5.576, 3.138], [-3.106, 2.501, 3.138], [3.106, 5.576, 3.138], [0.0, 0.014, 4.931], [0.0, 8.062, 4.931], [3.106, 4.988, 4.931], [3.106, 3.089, 4.931], [-3.106, 4.988, 4.931], [-3.106, 3.089, 4.931], [0.0, 4.988, 4.931], [0.0, 3.089, 4.931], [-1.549, 7.472, 5.828], [-1.555, 5.574, 5.829], [1.552, 2.498, 5.824], [-4.658, 5.571, 5.835], [1.553, 7.474, 5.837], [1.551, 5.577, 5.826], [-1.553, 2.5, 5.83], [4.663, 5.575, 5.825], [4.669, 4.989, 7.621], [1.552, 4.995, 7.626], [-1.552, 4.987, 7.627], [-4.655, 4.982, 7.636], [1.553, 3.089, 7.611], [-1.543, 8.061, 7.62], [-1.546, 3.088, 7.627], [1.554, 8.059, 7.645], [-3.106, 7.456, 8.487], [3.118, 5.593, 8.485], [0.012, 2.488, 8.514], [3.118, 7.481, 8.53], [-0.009, 5.582, 8.514], [-3.104, 5.559, 8.536], [0.009, 0.59, 8.534], [-0.003, 7.475, 8.542], [3.116, 3.105, 10.241], [3.122, 4.982, 10.272], [-0.012, 4.975, 10.32], [0.006, 3.088, 10.301], [-3.099, 5.01, 10.372], [0.014, 9.98, 10.364], [-3.09, 3.11, 10.372], [0.005, 8.081, 10.382], [-1.508, 2.457, 11.159], [1.564, 5.543, 11.062], [4.648, 5.594, 11.155], [-1.536, 5.628, 11.189], [-1.612, 7.482, 11.161], [1.566, 7.379, 11.182], [-4.652, 5.658, 11.2], [1.596, 2.596, 11.253], [1.647, 4.67, 12.797], [-4.551, 5.36, 13.495], [4.235, 4.936, 13.498], [-1.404, 5.878, 13.6], [2.937, 2.727, 13.594], [1.651, 7.038, 13.99], [0.089, 2.955, 14.112], [2.007, 4.559, 15.211], [3.172, 2.716, 16.565], [3.478, 6.107, 16.907], [0.266, 8.415, 16.935], [0.273, 5.024, 17.149], [1.54, 6.83, 18.678], [4.58, 4.307, 18.6], [-3.045, 4.026, 18.546], [0.114, 1.424, 18.552], [-0.981, 6.946, 19.775], [2.168, 4.4, 19.696], [0.732, 9.039, 19.696], [3.866, 6.593, 19.718], [-4.003, 5.918, 21.489], [-0.911, 3.453, 21.462], [2.029, 7.478, 21.479], [5.17, 5.027, 21.487], [-2.753, 4.348, 23.23], [0.374, 1.836, 23.191], [-1.006, 6.478, 23.263], [2.052, 4.029, 23.312], [-5.141, 4.542, 24.449], [-2.095, 1.955, 24.339], [-3.487, 6.636, 24.333], [-0.415, 4.047, 24.209]]}}], "run_times": ["structure search with the learned potential PET-MAD (188 atoms): 798 s on 16 vCPUs (AMD EPYC).", "r²SCAN relaxation in our DFT code (188 atoms): 239 s on 16 vCPUs (AMD EPYC).", "r²SCAN single point in our DFT code (188 atoms): 2,460 s on 16 vCPUs (Intel Xeon)."]}